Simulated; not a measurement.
{"formula": "P2Te2O9", "space_group": "Cc", "property": "point defect", "of": {"defect": "interstitial Li"}, "method": {"name": "r²SCAN supercell at one k-point, searched from several starting structures in PBEsol, corrected for its size, and set against HSE06's band edges", "program": "VASP 6.6.1, with our DFT code for the band edges and the permittivity, and pydefect 0.10.1 for the correction", "known_error": "This sort of defect wasn't checked systematically, but donors' levels deeper than 0.1 eV were 0.4 eV from measured ones on average, and anion vacancies' 0.6 eV; formation energies were 0.5 eV off for Schottky and Frenkel pairs, nearly all in halides, and a like calculation of neutral oxygen vacancies was 0.8 eV off."}, "notes": ["Charges from +1 to −1 were calculated, in a supercell of 78 atoms whose images lie 10.6 Å apart. There, at one mean-value k-point, away from Γ, VASP relaxed seven defect structures with PBEsol, and then, with r²SCAN, the best at each charge that the defect held. A relaxation stops, often at its first step in the second functional, once it is predicted to gain under 4 meV more in the first or 8 meV in the second, and that gain is counted. One that runs out of steps may have up to 50 meV left. The size correction (after Kumagai and Oba) uses a static permittivity of 12.9 to 19.0 by axis.", "The band edges are HSE06's, by our DFT code, 5.1 eV apart. Aligned by the mean electrostatic potential, HSE06's valence-band top lies 0.60 eV below r²SCAN's, and its conduction-band bottom 0.32 eV above r²SCAN's, whose gap is 4.15 eV with the supercell's settings. These values leave out spin–orbit coupling, which narrows the ground state's gap by 0.14 eV. Unless it is said below, a deep level stays put while those edges move, so its depth changes by that edge's shift.", "Only its likeliest places were calculated, so a lower one may have been missed. Only the nearest neighbours are listed, so longer bonds may be left out.", "The remaining notes are on the crystal's structure and ground state.", "The gap in r²SCAN is typically 20 to 30% too narrow, by our tests.", "With spin–orbit coupling a gap in r²SCAN is usually too narrow, so it needn't be nearer the real one than the gap without."], "caution": "Some of these results are doubtful; see the notes after them.", "structure": {"cell": {"a": 5.373, "b": 13.675, "c": 9.606, "beta": 103.4}, "sites": [["P", "4a", 0, 0.0971, 0], ["P", "4a", 0.0588, 0.1832, 0.5913], ["Te", "4a", 0.0252, 0.4697, 0.0574], ["Te", "4a", 0.256, 0.2104, 0.2947], ["O", "4a", 0.0051, 0.2039, 0.9519], ["O", "4a", 0.0103, 0.1909, 0.4268], ["O", "4a", 0.0411, 0.2831, 0.6618], ["O", "4a", 0.0736, 0.0934, 0.1651], ["O", "4a", 0.1932, 0.0352, 0.9415], ["O", "4a", 0.2297, 0.4455, 0.4416], ["O", "4a", 0.3296, 0.1407, 0.6469], ["O", "4a", 0.3566, 0.3842, 0.1314], ["O", "4a", 0.4754, 0.1082, 0.3872]], "relaxed_in": "r²SCAN", "starting_structure": "a measured one from the Crystallography Open Database"}, "values": {"stable_charges": null, "transition_levels": null, "formation_energy_with_fermi_level_at_valence_band_top_eV": null, "formation_energy_with_fermi_level_in_mid_gap_eV": null}, "ground_state": {"method": "r²SCAN", "program": "our DFT code", "energy_above_hull_meV_per_atom": 0, "magnetic_order": "none"}, "notes_on_the_results": {"notes": ["The defect's levels aren't settled, since at a charge of −1 the whole cell rearranged. Started from the same rearrangement, the perfect supercell gains nothing that matters in PBEsol, so the rearrangement is the defect's own, and reaches too far for this cell.", "The study goes on without counting those runs of the defect, so none of the numbers below is settled. As the Fermi level rises through the gap, the defect's charge goes from +1 to 0, then −1. (+1/0) lies 3.92 eV above the valence-band top and 1.15 eV below the conduction-band bottom. (0/−1) lies 4.64 eV above the valence-band top and 0.43 eV below the conduction-band bottom. A missing state could only deepen the donor level.", "At a charge of +1, it has 4 O at 1.92 to 2.06 Å. At a charge of 0, with one unpaired electron and 62% of the atoms' spin on one Te, it has 4 O at 1.88 to 2.06 Å. At a charge of −1, it has 4 O at 1.86 to 2.14 Å.", "Formation energy, not settled: 0.52 eV with the Fermi level in mid-gap (−2.02 eV at the valence-band top and 1.48 eV at the conduction-band bottom), under the conditions of growth that favour the defect most, with a chemical potential, counted from the element at 0 K, of −3.41 eV for Li, in equilibrium with elemental Te, solid Li₄P₂O₇ from the Materials Project and solid LiPTeO₅ (structure by analogy). Where the energy is below zero, the defect would form until it had moved the Fermi level.", "At a charge of 0 the defect can capture a hole from the valence-band top, which frees 3.92 eV. Its luminescence isn't settled, since its levels aren't, so these numbers are only for information. The atoms then move, by 4.4 amu^½ Å in mass-weighted distance, and give 1.66 eV to phonons, so the emission peaks at 2.26 eV. Of that relaxation, 0.30 eV is the correction for the cell's size, mostly for the ions' polarisation beyond it. The motion and its forces are only those within the cell. By the forces that set off that motion, the phonons' mean energy is 60 meV, and so the Huang–Rhys factor is 28. That makes the band 0.74 eV wide at half its height in the cold, and 0.82 eV at 300 K. The two states' parabolas cross 0.77 eV up, which is the classical barrier to capture without light. Any error in HSE06's gap passes into these energies.", "At a charge of −1 at least one starting structure didn't settle, or rearranged the whole cell, and is left out. At a charge of −1 the defect has more electrons than its kind usually holds. The extra electrons may be trapped on the host's atoms beside it, and no run shows whether they would be lower if trapped far away.", "These further numbers aren't settled. Another state at a charge of −1 isn't counted, since the whole cell rearranged. If it is counted, then by r²SCAN's own states, at +1, 0 and −1, (+1/−1) lies 1.50 eV below the conduction-band bottom."]}, "run_times": {"this_property": ["Our DFT code, r²SCAN single point (26 atoms, 30 k-points): 17 s on 4 vCPUs (AMD EPYC).", "Our DFT code, HSE06 single point with band energies (26 atoms, 20 k-points, bands at 2 k-points): 90 s on 16 vCPUs (AMD EPYC).", "Our DFT code, r²SCAN single point with band energies (26 atoms, 75 k-points, bands at 4 k-points): 15 s on 16 vCPUs (AMD EPYC).", "Our DFT code, r²SCAN DFPT Γ-point phonons, permittivity and Born charges with their ground state (26 atoms, 30 k-points, further k-points of its own for the field's response): 74 s on 16 vCPUs (AMD EPYC).", "pydefect, finite-size charge corrections, 10 runs: 2 to 3 s each on 4 vCPUs (AMD EPYC), summing to 22 s.", "Its runs, timed or not, include those on the perfect crystal, and any on an element, but not those behind its hull of competing phases."]}}